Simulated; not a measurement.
{"formula": "Y2Co3", "space_group": "Cmce", "property": "Bader charges", "method": {"name": "r²SCAN, with Bader's analysis of the density", "program": "our DFT code", "known_error": "In our tests on over 100 crystals, our DFT code's and VASP's mean charges of an element differed by 0.01 e in the median, and by about 0.3 e at most, in perchlorates, where our DFT code's match a calculation with all the electrons."}, "notes": ["Sites are numbered by element in the order of the structure's list, and are given only where an element's atoms differ by 0.05 e or more.", "A Bader charge is not an oxidation state: in a salt it's usually smaller, and in an alloy it also counts how the atoms share the space.", "Our own script averages the atoms' charges, and gives any maximum of the density on a bond between two like atoms of a non-metal or metalloid to those atoms.", "Electrons between the atoms, as in an electride, count as an atom's unless the density has a maximum there.", "The remaining notes are on the crystal's structure and ground state.", "r²SCAN puts the magnetic metals Cr, Fe and Co too low in energy beside many of their compounds, so one that has been made can seem unstable, most of all where that element is among its competing phases.", "r²SCAN can give a metal moments that are too large, or that the real one lacks, and can choose the wrong order."], "values": {"mean_charges_e": {"Y": 1.51, "Co": -1.01}, "charges_of_unlike_sites_e": {"Co1": -0.82, "Co2": -1.1}, "mean_basin_volumes_Å3": {"Y": 16.1, "Co": 19.4}}, "structure": {"cell": {"a": 5.863, "b": 9.148, "c": 6.74}, "sites": [["Y", "8f", 0, 0.1725, 0.4066], ["Co", "4a", 0, 0, 0], ["Co", "8e", 0.25, 0.4311, 0.25]], "relaxed_in": "r²SCAN", "starting_structure": "a calculated one, made by putting other elements into a structure from the Materials Project or the Crystallography Open Database and relaxing it with the learned potential PET-OMat"}, "ground_state": {"method": "r²SCAN", "program": "our DFT code", "energy_above_hull_meV_per_atom": 13, "magnetic_order": "antiferromagnetic"}, "run_times": {"this_property": ["Our DFT code, r²SCAN single point with Bader charges (20 atoms, 240 k-points, spin-polarised): 1.9 min on 16 vCPUs (AMD EPYC)."]}}